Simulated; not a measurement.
{"formula": "CuWO4", "space_group": "P2_1/c", "property": "band gap and magnetic moments under pressure", "method": {"name": "r²SCAN, from cells of slightly less and more volume with the shape and atoms relaxed, at 0 K", "program": "dft", "known_error": "In our tests of r²SCAN on nine mostly stiff crystals without moments, the gap's dE/d ln V was on average 1.0 eV from the measured one and its dE/dP 7 meV per GPa, though a soft crystal's error per GPa can be many times that, and those tests say nothing of a magnet's slopes."}, "notes": ["The slopes leave out spin–orbit coupling, which can change them.", "The remaining notes are on the crystal's structure and ground state.", "r²SCAN can choose the wrong magnetic order, or give one to a crystal that really has none."], "caution": "The crystal's structure or ground state is in some doubt; see the notes after the results.", "structure": {"cell": {"a": 5.366, "b": 4.636, "c": 5.608, "beta": 109.47}, "sites": [["Cu", "2a", 0, 0, 0], ["W", "2d", 0.5, 0, 0.5], ["O", "4e", 0.1907, 0.2033, 0.4181], ["O", "4e", 0.3547, 0.7081, 0.6809]], "relaxed_in": "r²SCAN", "starting_structure": "a calculated one from the Open Quantum Materials Database"}, "values": {"gap_slope_with_pressure_meV_per_GPa": -28.7, "gap_slope_with_log_volume_eV": 5.33, "least_direct_gap_slope_with_log_volume_eV": 5.33, "log_moment_slope_with_log_volume": 0.34, "hydrostatic_bulk_modulus_GPa": 186}, "measured": ["Measured on CuWO4 (triclinic cuproscheelite, P-1): bulk modulus 139 GPa (high-pressure powder x-ray diffraction)."], "ground_state": {"method": "r²SCAN", "program": "dft", "energy_above_hull_meV_per_atom": 94, "band_gap_eV": 0.93, "band_gap_with_spin_orbit_eV": 0.92, "magnetic_order": "antiferromagnetic"}, "notes_on_the_results": {"notes": ["With 2% less and more volume (steps of 0.02 in ln V), and the shape and atoms relaxed, in the same magnetic order, the pressure changes by +3.89 and −3.55 GPa, which is a bulk modulus of 186 GPa. Each 1% of volume changes a by 0.25%, b by 0.32% and c by 0.30%, and the angles too.", "The r²SCAN gap changes by −106 meV when squeezed and by +107 meV when stretched, so dE/d ln V is 5.33 eV and dE/dP is −28.7 meV per GPa.", "The gap stays direct, so the least direct gap has nearly the same slope.", "The integral of the spin density's size, which is 0.16 μB per atom, changes by −0.71% when squeezed and by +0.65% when stretched, so d ln m/d ln V is 0.34.", "The remaining notes are on the crystal's structure and ground state.", "Another structure of this formula, a measured one (COD 2101692) in space group P-1, lies 89 meV per atom below the crystal.", "Without a U, the gap in r²SCAN of a compound with moments on an open d shell can be several times too narrow."]}, "run_times": {"this_property": ["r²SCAN relaxation in a fixed cell, 9 runs (24 atoms, 144 k-points, spin-polarised): from 23 s (2 steps) to 67 s (4 steps) on 16 vCPUs (AMD EPYC), summing to 6.7 min.", "r²SCAN single point with band energies, 3 runs (24 atoms, 144 k-points, spin-polarised): from 21 s (bands at 42 k-points) to 28 s (bands at 40 k-points) on 16 vCPUs (AMD EPYC), summing to 74 s.", "Together these used 2.1 vCPU-hours."]}}